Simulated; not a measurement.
{"material": "amorphous Ge₅₀In₂₀Se₃₀", "family": "infrared chalcogenide glasses", "design": {"base": "Ge", "second": "In", "second_percent": 20, "third": "Se", "third_percent": 30, "fourth": null, "fourth_percent": 0}, "nominal_atomic_percent": {"Ge": 50.0, "In": 20.0, "Se": 30.0}, "method": "One cell of this glass, which learned potentials quenched from the melt and DFT then relaxed. One cell's values scatter about the glass's. The melts were cooled under a load, which was chosen to bring six trial glasses near their measured densities. So fast a quench leaves more disorder than a real glass has, and the composition may really crystallise or unmix. VASP then calculated the cells in r²SCAN+rVV10 at one k-point, without spin. A cell counts as relaxed if no force is over 0.15 eV/Å. A learned potential proposes how the ions follow a strain or a field, and directions in which it slides are pinned. That can leave one cell's modulus a fifth too high. The moduli are Voigt's averages, an upper bound. Neighbours are counted within 0.4 Å of the sum of their covalent radii but not across four-membered rings, and their means are over the atoms. The mean bond length averages each kind of bond's median. The formation energy is from the elements' crystals and molecules, whose runs had their own cutoff and k-meshes, with no correction. The electrons' responses are plain r²SCAN's. The spectrum is of independent electrons on a finer mesh, with the empty bands raised by HSE06's shift. Tauc's line is fitted where α is 100,000 to 400,000 per cm. The index is at 1550 nm, from that spectrum alone. The index leaves out the defects' absorption, below the Tauc gap or under 0.25 eV in r²SCAN. A nearly gapless cell's index can be a fifth from the others'.", "check_against_measurements": {"summary": "Against measurements on chalcogenide films and glasses, this method's mean error, and its root-mean-square error in a change, were: density 3% low and 4% (32 cases, and 1 with no value); Young's modulus 14% low and 20% (32 cases); index 7% high and 11% (18 cases); dielectric constant κ 4% high and 24% (8 cases, and 2 with no value); Tauc gap 22% low and 29% (27 cases). Over amorphous materials of all sorts, they were 1% high and 2% for 50 bond lengths, and 1% high and 13% for 53 coordination numbers. Between like materials the Tauc gap did no better than predicting no change. There were too few cases to judge dielectric constant κ. No formation energy or thermal conductivity was compared.", "properties": {"density": {"bar": "met", "least_change_taken_as_resolved": "10%"}, "Young's modulus": {"bar": "missed, with an error in a change of 20%, against a bar of 13% and 44% for predicting no change", "least_change_taken_as_resolved": "22%"}, "refractive index": {"bar": "missed, with an error in a change of 11%, against a bar of 3.5% and 22% for predicting no change", "least_change_taken_as_resolved": "13%"}, "mean bond length": {"bar": "missed, with an error in a change of 2.7% among films, against a bar of 2% and 22% for predicting no change", "least_change_taken_as_resolved": "4%"}, "mean coordination number": {"bar": "missed, with an error in a change of 13% (15% among films), against a bar of 10% and 69% for predicting no change", "least_change_taken_as_resolved": "17%"}}, "failed": {"Tauc gap, between like materials": "an error in a change of 29%, against a bar of 9% and 24% for predicting no change"}}, "atoms_in_the_cell": {"Ge": 50, "In": 20, "Se": 30}, "density_g_per_cm3": 5.441, "youngs_modulus_gpa": 52.405, "mean_coordination": 3.76, "mean_bond_length_angstrom": 2.606, "formation_energy_ev_per_atom": -0.138, "refractive_index": 4.578, "bulk_modulus_gpa": 42.932, "shear_modulus_gpa": 20.209, "hse06_gap_between_levels_at_gamma_ev": 0.42, "failures": ["It gave no response to a field. Its gap in r²SCAN is under 0.25 eV, which is too narrow for a finite field."], "structure_from_the_learned_potential": {"cubic_cell_side_angstrom": 13.688, "positions_angstrom": {"Ge": [[1.141, 8.486, 12.544], [3.261, 12.98, 4.168], [5.906, 3.373, 11.953], [1.19, 5.836, 4.441], [11.467, 5.849, 1.95], [4.216, 9.185, 10.088], [8.782, 8.699, 3.308], [6.554, 6.753, 13.118], [10.258, 4.205, 3.237], [8.069, 8.636, 12.826], [2.46, 9.317, 6.531], [7.794, 0.022, 0.874], [4.206, 8.73, 2.163], [5.322, 2.23, 6.67], [12.24, 8.386, 5.175], [7.338, 6.731, 3.578], [6.472, 11.173, 5.563], [6.193, 2.79, 2.647], [5.569, 10.646, 1.6], [6.942, 0.503, 3.089], [13.471, 5.094, 6.419], [11.539, 6.657, 6.874], [3.589, 5.449, 3.985], [10.671, 11.444, 12.278], [4.64, 3.251, 4.496], [9.39, 2.808, 7.389], [12.009, 9.499, 1.126], [7.921, 4.587, 2.478], [9.204, 11.735, 0.726], [5.045, 7.483, 4.092], [10.117, 4.627, 5.689], [5.56, 12.202, 3.498], [10.645, 1.917, 2.558], [11.139, 10.518, 6.103], [8.699, 9.934, 5.468], [10.386, 2.446, 9.752], [1.764, 1.728, 11.649], [0.206, 6.042, 2.125], [3.221, 7.484, 11.807], [1.066, 8.28, 4.817], [1.904, 9.39, 2.763], [1.517, 11.833, 2.782], [0.44, 8.314, 1.147], [4.875, 3.115, 0.593], [3.625, 5.057, 1.483], [11.077, 10.843, 8.678], [4.265, 7.098, 0.31], [7.836, 9.777, 1.305], [11.114, 8.104, 2.93], [4.95, 9.189, 5.98]], "In": [[13.135, 7.969, 8.753], [4.173, 5.765, 7.499], [1.73, 5.41, 10.883], [3.739, 1.458, 8.639], [7.695, 10.905, 8.976], [4.983, 11.603, 12.922], [10.495, 5.944, 13.104], [10.819, 8.738, 12.342], [0.954, 11.467, 6.884], [8.28, 5.855, 9.348], [9.307, 0.381, 4.186], [12.704, 12.117, 1.949], [2.821, 1.42, 0.585], [8.641, 7.762, 7.179], [7.638, 1.654, 10.396], [11.514, 1.535, 12.272], [0.367, 3.055, 3.602], [0.982, 11.024, 11.961], [13.125, 2.524, 8.905], [6.54, 13.539, 6.812]], "Se": [[7.05, 3.407, 8.064], [5.877, 13.483, 9.381], [7.976, 4.876, 0.045], [12.584, 12.373, 5.554], [0.024, 3.431, 11.61], [7.754, 5.601, 5.644], [12.668, 2.839, 6.083], [12.735, 12.65, 12.8], [3.013, 13.129, 6.53], [10.132, 8.848, 9.592], [12.82, 1.274, 1.816], [10.097, 12.584, 10.123], [9.33, 1.87, 0.49], [2.443, 12.474, 0.639], [9.265, 0.381, 6.8], [5.928, 8.175, 7.918], [10.463, 4.793, 10.555], [1.289, 4.493, 8.265], [6.01, 5.759, 10.959], [13.173, 7.187, 11.375], [10.258, 11.904, 2.939], [2.305, 8.027, 8.533], [2.887, 1.671, 3.559], [3.286, 11.611, 10.864], [1.32, 0.579, 9.458], [6.252, 0.258, 12.779], [13.444, 10.761, 9.273], [6.635, 9.997, 11.434], [1.41, 4.407, 0.811], [3.643, 3.166, 10.765]]}}, "structure_relaxed_by_dft": {"cubic_cell_side_angstrom": 13.63, "positions_angstrom": {"Ge": [[1.217, 8.298, 12.567], [3.358, 12.948, 4.066], [5.788, 3.283, 11.913], [1.217, 5.925, 4.49], [11.413, 5.92, 2.018], [4.223, 9.089, 10.074], [8.768, 8.714, 3.303], [6.556, 6.827, 13.031], [10.151, 4.255, 3.229], [8.03, 8.711, 12.623], [2.425, 9.458, 6.715], [7.765, 0.015, 0.815], [4.22, 8.799, 2.225], [5.367, 2.249, 6.538], [12.203, 8.44, 5.214], [7.289, 6.771, 3.591], [6.488, 11.112, 5.541], [6.132, 2.83, 2.512], [5.627, 10.654, 1.544], [6.931, 0.581, 3.032], [13.386, 4.99, 6.36], [11.456, 6.575, 6.758], [3.577, 5.47, 3.905], [10.667, 11.386, 12.12], [4.676, 3.319, 4.424], [9.377, 2.799, 7.38], [11.962, 9.571, 1.074], [7.832, 4.665, 2.422], [9.231, 11.688, 0.687], [5.021, 7.514, 4.151], [9.994, 4.595, 5.671], [5.621, 12.175, 3.428], [10.521, 1.993, 2.427], [11.126, 10.555, 6.144], [8.688, 9.93, 5.47], [10.317, 2.374, 9.805], [1.748, 1.117, 11.472], [0.195, 6.117, 2.188], [3.323, 7.344, 11.785], [1.091, 8.376, 4.938], [1.908, 9.407, 2.821], [1.525, 11.829, 2.788], [0.439, 8.362, 1.208], [4.648, 2.913, 0.544], [3.646, 5.044, 1.415], [11.06, 10.741, 8.691], [4.33, 7.148, 0.397], [7.845, 9.715, 1.249], [11.113, 8.216, 2.945], [4.911, 9.178, 6.079]], "In": [[13.062, 7.687, 8.764], [4.256, 5.595, 7.837], [1.704, 5.179, 11.164], [3.717, 1.378, 8.425], [7.57, 10.821, 8.773], [4.855, 11.588, 12.843], [10.52, 5.964, 13.097], [10.749, 8.645, 12.324], [1.015, 11.744, 7.28], [8.242, 5.839, 9.391], [9.289, 0.416, 4.108], [12.692, 12.141, 1.784], [2.196, 1.504, 0.757], [8.733, 7.757, 7.146], [7.529, 1.746, 10.353], [11.424, 1.497, 12.286], [0.216, 3.083, 3.495], [1.079, 10.878, 12.009], [12.971, 2.506, 8.825], [6.597, 13.499, 6.717]], "Se": [[7.013, 3.393, 8.027], [5.884, 13.475, 9.296], [7.983, 4.953, 0.014], [12.635, 12.383, 5.659], [0.062, 2.936, 11.55], [7.681, 5.644, 5.688], [12.558, 2.714, 6.013], [12.757, 12.644, 12.552], [3.388, 12.806, 6.433], [10.088, 8.711, 9.526], [12.649, 1.389, 1.488], [10.006, 12.539, 10.001], [9.173, 1.951, 0.375], [2.42, 12.226, 0.532], [9.317, 0.38, 6.732], [5.98, 8.123, 8.012], [10.472, 4.747, 10.597], [1.138, 4.524, 8.326], [5.877, 5.681, 10.944], [13.183, 6.971, 11.406], [10.272, 11.873, 2.954], [2.301, 7.953, 8.581], [2.841, 1.709, 3.69], [3.233, 11.547, 10.66], [1.211, 0.502, 8.924], [6.266, 0.218, 12.631], [13.355, 10.484, 9.366], [6.57, 10.116, 11.298], [1.362, 4.625, 0.692], [3.563, 2.906, 10.716]]}}, "run_times": ["melt and quench on a learned NEP in LAMMPS, and an anneal on PET-MAD-S 1.6, 6 runs (100 atoms): 832 to 1,537 s each on 4 vCPUs (AMD EPYC, Intel Xeon).", "r²SCAN+rVV10 relaxation in VASP, 6 runs (100 atoms): 584 to 1,500 s each on 16 vCPUs (AMD EPYC).", "r²SCAN response to a field in VASP, with no result, 3 runs: 60 to 153 s each on 16 vCPUs (AMD EPYC).", "r²SCAN+rVV10 elastic constants in VASP, 6 runs (100 atoms): 783 to 1,643 s each on 16 vCPUs (AMD EPYC, Intel Xeon).", "HSE06 levels in VASP, 4 runs (100 atoms): 103 to 165 s each on 16 vCPUs (AMD EPYC, Intel Xeon).", "r²SCAN optical spectrum in VASP, 4 runs (100 atoms): 358 to 526 s each on 16 vCPUs (AMD EPYC, Intel Xeon).", "r²SCAN response to a field in VASP (100 atoms): 1,788 s on 16 vCPUs (Intel Xeon).", "r²SCAN+rVV10 force constants in VASP (100 atoms): 976 s on 16 vCPUs (AMD EPYC)."]}